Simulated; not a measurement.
{"material": "amorphous Ga₀.₇Al₀.₃O₁.₅ on Si", "family": "amorphous insulators on silicon, germanium and other cubic channels", "design": {"channel": "Si", "host": "Ga", "guest": "Al", "share": 0.3, "nitrogen": 0}, "what": "one periodic stack of amorphous Ga₀.₇Al₀.₃O₁.₅ and Si(001), with two interfaces", "formula": "Al16Ga38O97Si88", "method": "A stack is periodic, with two abrupt interfaces on Si(001), and has no native oxide, interlayer, hydrogen or fixed charge. The insulator has just enough extra anions to take the electrons of the faces' cut bonds. The insulator was melted and quenched between the faces by the learned potential PET-MAD, with every mass set to 25 u, under restraints that keep the channel whole, its back bonds free of anions, the anions apart and the film unpolarised. Then r²SCAN relaxed it for up to about eight steps at one k-point, with the channel's inner planes held, and lined up the two sides by the potentials at their atoms. The insulator's edges are medians over 6 cells of the glass alone, which PET-MAD quenched and r²SCAN relaxed. They are from PBE0 with 1/ε∞ of exact exchange, in one snapshot of PET-MAD's zero-point and 300 K vibrations. The channel's edges are HSE06's at r²SCAN's lattice, with the valence edge raised as spin–orbit coupling raises r²SCAN's. The code is our DFT code, but for the channel's lattice and spin–orbit shift and the glass's ε∞, which are VASP's.", "check_against_measurements": {"summary": "This method failed its check, against internal photoemission from one group on 12 channels and photoemission from seven groups on silicon. Between channels, a change in the insulator's conduction edge over the channel's valence edge was 0.68 eV off (root mean square), where 0.5 was allowed and predicting no change gives 0.70. A change of insulator was 0.69 eV off for electrons, against 0.64, and 0.87 for holes, against 0.92. Without silica, both were about twice as far off as predicting no change. Against internal photoemission, the conduction edges of insulators other than silica lay 0.5 eV too low on silicon, on average, and 0.5 eV too high on germanium. Barriers for holes were 0.7 eV too high on average, and Al₂O₃'s and HfO₂'s on silicon 0.9 to 2.3 eV too high. Nine of the alloy channels weren't compared, SiGe among them. The channel's gap, which the barrier for electrons subtracts, is unchecked, as are the density, the permittivity and the bonds.", "properties": {}}, "caveats": ["The potential feels no long-range field, and it sets where the ions near the interface end up, and so the interface's dipole. Melting eight pairs again in r²SCAN moved their mean barriers by up to 0.7 eV, and the standard errors leave that out.", "A stack has a gap if r²SCAN gives it over 0.3 eV at its one k-point. The others are averaged in, and the mean is unsound if they are the majority.", "By our own rule, a cell is partly crystallised if its cations' strongest Bragg peak is over half a perfect crystal's. Glassy ones have 0.15 to 0.4 of it, and some lie between.", "The hybrid's gaps of these glasses can miss those of real films by about 2 eV either way. Silica's is 9.9 eV against a measured 8.9 (Afanas'ev and Stesmans, 2000)."], "this_stack": {"electron_barrier_ev": null, "hole_barrier_ev": null, "r2scan_gap_at_one_k_point_ev": 0.026}, "mean_of_all_stacks": {"electron_barrier_ev": null, "hole_barrier_ev": null, "percent_with_a_gap": 10.0}, "partly_crystallised": false, "strongest_bragg_peak_of_the_cations": 0.173, "mean_atom_of_the_channel_faces": {"bonds_to_insulator_anions": 2.0, "bonds_to_insulator_cations": 0.0, "bonds_along_the_face": 0.0, "share_with_under_four_bonds": 0.0}, "largest_force_left_ev_angstrom": 0.106, "quench_ps": 15.0, "structure_from_learned_potential": {"lattice_angstrom": [[10.88, 0.0, 0.0], [0.0, 10.88, 0.0], [0.0, 0.0, 31.429]], "sites_fractional": [["Si", 0.0262, 0.0318, 0.4363], ["Si", 0.2372, 0.2366, 0.432], ["Si", 0.9747, 0.4669, 0.4319], ["Si", 0.2662, 0.7827, 0.4318], ["Si", 0.4829, 0.9778, 0.4364], ["Si", 0.7589, 0.269, 0.4363], ["Si", 0.546, 0.5228, 0.4396], ["Si", 0.7521, 0.7306, 0.4297], ["Si", 0.1245, 0.3714, 0.3886], ["Si", 0.3795, 0.1232, 0.3912], ["Si", 0.1255, 0.8867, 0.389], ["Si", 0.3788, 0.6223, 0.3966], ["Si", 0.6268, 0.3774, 0.3902], ["Si", 0.8726, 0.1268, 0.3931], ["Si", 0.6306, 0.8761, 0.3921], ["Si", 0.8815, 0.6167, 0.3866], ["Si", 0.9969, 0.2474, 0.3465], ["Si", 0.2533, 0.0046, 0.3455], ["Si", 0.0036, 0.7527, 0.3468], ["Si", 0.2532, 0.5027, 0.3488], ["Si", 0.5004, 0.2513, 0.3476], ["Si", 0.7514, 0.0017, 0.3479], ["Si", 0.5006, 0.7484, 0.349], ["Si", 0.7498, 0.4983, 0.3449], ["Si", 0.125, 0.125, 0.3029], ["Si", 0.375, 0.375, 0.3029], ["Si", 0.125, 0.625, 0.3029], ["Si", 0.375, 0.875, 0.3029], ["Si", 0.625, 0.125, 0.3029], ["Si", 0.875, 0.375, 0.3029], ["Si", 0.625, 0.625, 0.3029], ["Si", 0.875, 0.875, 0.3029], ["Si", 0.0, 0.0, 0.2596], ["Si", 0.25, 0.25, 0.2596], ["Si", 0.0, 0.5, 0.2596], ["Si", 0.25, 0.75, 0.2596], ["Si", 0.5, 0.0, 0.2596], ["Si", 0.75, 0.25, 0.2596], ["Si", 0.5, 0.5, 0.2596], ["Si", 0.75, 0.75, 0.2596], ["Si", 0.125, 0.375, 0.2164], ["Si", 0.375, 0.125, 0.2164], ["Si", 0.125, 0.875, 0.2164], ["Si", 0.375, 0.625, 0.2164], ["Si", 0.625, 0.375, 0.2164], ["Si", 0.875, 0.125, 0.2164], ["Si", 0.625, 0.875, 0.2164], ["Si", 0.875, 0.625, 0.2164], ["Si", 0.0, 0.25, 0.1731], ["Si", 0.25, 0.0, 0.1731], ["Si", 0.0, 0.75, 0.1731], ["Si", 0.25, 0.5, 0.1731], ["Si", 0.5, 0.25, 0.1731], ["Si", 0.75, 0.0, 0.1731], ["Si", 0.5, 0.75, 0.1731], ["Si", 0.75, 0.5, 0.1731], ["Si", 0.125, 0.125, 0.1298], ["Si", 0.375, 0.375, 0.1298], ["Si", 0.125, 0.625, 0.1298], ["Si", 0.375, 0.875, 0.1298], ["Si", 0.625, 0.125, 0.1298], ["Si", 0.875, 0.375, 0.1298], ["Si", 0.625, 0.625, 0.1298], ["Si", 0.875, 0.875, 0.1298], ["Si", 0.996, 0.0025, 0.0852], ["Si", 0.2484, 0.2525, 0.0847], ["Si", 0.9991, 0.4999, 0.0861], ["Si", 0.2448, 0.752, 0.0868], ["Si", 0.4965, 0.0039, 0.0866], ["Si", 0.7483, 0.2514, 0.0856], ["Si", 0.4979, 0.5008, 0.0847], ["Si", 0.7464, 0.7517, 0.0854], ["Si", 0.1248, 0.3788, 0.0405], ["Si", 0.3705, 0.1247, 0.0413], ["Si", 0.1152, 0.872, 0.0426], ["Si", 0.3665, 0.6263, 0.043], ["Si", 0.6213, 0.3731, 0.041], ["Si", 0.8718, 0.1268, 0.0407], ["Si", 0.6201, 0.8799, 0.043], ["Si", 0.8663, 0.6191, 0.0433], ["Si", 0.981, 0.2716, 0.9981], ["Si", 0.2594, 0.9768, 0.0004], ["Si", 0.0022, 0.7277, 0.0002], ["Si", 0.2218, 0.5307, 0.9961], ["Si", 0.5138, 0.2315, 0.9971], ["Si", 0.7216, 0.0239, 0.9981], ["Si", 0.4699, 0.7746, 0.003], ["Si", 0.7672, 0.4744, 0.9971], ["O", 0.9411, 0.2876, 0.709], ["O", 0.5943, 0.9002, 0.717], ["O", 0.037, 0.2272, 0.953], ["O", 0.9001, 0.626, 0.6226], ["O", 0.2439, 0.9177, 0.7103], ["O", 0.1994, 0.4823, 0.6816], ["O", 0.4254, 0.8267, 0.7597], ["O", 0.6811, 0.4951, 0.7768], ["O", 0.6069, 0.6418, 0.881], ["O", 0.1302, 0.1387, 0.4468], ["Ga", 0.1829, 0.9069, 0.7654], ["Ga", 0.9913, 0.4665, 0.8527], ["O", 0.1596, 0.4922, 0.8577], ["O", 0.6284, 0.738, 0.8065], ["Ga", 0.6258, 0.4611, 0.7209], ["Ga", 0.236, 0.811, 0.8641], ["O", 0.2059, 0.2867, 0.5574], ["O", 0.0342, 0.0432, 0.6623], ["Ga", 0.4832, 0.6678, 0.659], ["Al", 0.8488, 0.7272, 0.5228], ["Al", 0.5044, 0.7382, 0.9071], ["O", 0.2628, 0.2035, 0.8951], ["O", 0.137, 0.7679, 0.6389], ["O", 0.0121, 0.8997, 0.7558], ["O", 0.9475, 0.1411, 0.566], ["O", 0.1127, 0.6317, 0.9881], ["O", 0.647, 0.3003, 0.7043], ["O", 0.1077, 0.5169, 0.595], ["Ga", 0.7912, 0.2235, 0.6891], ["O", 0.1461, 0.2027, 0.7279], ["O", 0.2637, 0.5512, 0.5213], ["Ga", 0.7321, 0.9412, 0.6871], ["Ga", 0.3005, 0.3834, 0.5204], ["O", 0.4432, 0.3095, 0.6435], ["Ga", 0.9232, 0.0387, 0.6144], ["Al", 0.1397, 0.1389, 0.9252], ["O", 0.3663, 0.8762, 0.9873], ["O", 0.2654, 0.4984, 0.9482], ["O", 0.3089, 0.3038, 0.4708], ["Ga", 0.502, 0.2016, 0.6891], ["O", 0.82, 0.82, 0.8719], ["O", 0.2089, 0.0326, 0.5311], ["O", 0.5473, 0.4667, 0.4876], ["O", 0.2528, 0.6562, 0.7345], ["O", 0.5291, 0.023, 0.4824], ["O", 0.2813, 0.0124, 0.6185], ["Al", 0.9347, 0.5468, 0.577], ["Ga", 0.2851, 0.4241, 0.8171], ["O", 0.9143, 0.4319, 0.7903], ["O", 0.6669, 0.4429, 0.8556], ["Ga", 0.1142, 0.7895, 0.5789], ["O", 0.298, 0.2555, 0.809], ["O", 0.0689, 0.0955, 0.874], ["Ga", 0.1673, 0.9364, 0.6585], ["O", 0.9347, 0.3821, 0.5742], ["Ga", 0.227, 0.119, 0.8429], ["O", 0.4538, 0.1757, 0.5582], ["O", 0.6991, 0.226, 0.7978], ["O", 0.9965, 0.61, 0.7283], ["O", 0.8009, 0.5752, 0.5393], ["Ga", 0.3758, 0.6042, 0.5641], ["Al", 0.2828, 0.5409, 0.8961], ["O", 0.8668, 0.6933, 0.7847], ["O", 0.4194, 0.432, 0.5596], ["O", 0.3833, 0.4285, 0.872], ["Ga", 0.4147, 0.2794, 0.8996], ["O", 0.5577, 0.8948, 0.8953], ["O", 0.8353, 0.1982, 0.6338], ["O", 0.9292, 0.7634, 0.9572], ["O", 0.4899, 0.5379, 0.6974], ["O", 0.7695, 0.0814, 0.8664], ["O", 0.6946, 0.1276, 0.5622], ["O", 0.7747, 0.9699, 0.9539], ["O", 0.6638, 0.3692, 0.5728], ["Ga", 0.0428, 0.0362, 0.5323], ["O", 0.7787, 0.9498, 0.63], ["Ga", 0.641, 0.0321, 0.6062], ["Al", 0.1458, 0.5434, 0.7314], ["Al", 0.4189, 0.9165, 0.7102], ["O", 0.8668, 0.3708, 0.447], ["O", 0.642, 0.6374, 0.4451], ["Al", 0.3405, 0.6981, 0.7765], ["O", 0.3775, 0.8746, 0.4461], ["O", 0.3102, 0.9662, 0.8672], ["O", 0.6172, 0.1265, 0.9848], ["Ga", 0.5746, 0.5733, 0.8238], ["Ga", 0.6387, 0.7656, 0.5812], ["O", 0.1229, 0.2706, 0.6365], ["Ga", 0.378, 0.8792, 0.6043], ["O", 0.5237, 0.7147, 0.9602], ["Ga", 0.5053, 0.3161, 0.5888], ["O", 0.5954, 0.0901, 0.658], ["O", 0.4174, 0.081, 0.7217], ["O", 0.1515, 0.4286, 0.7718], ["O", 0.6945, 0.2305, 0.4809], ["Ga", 0.2846, 0.1312, 0.5673], ["O", 0.4161, 0.8237, 0.6611], ["O", 0.5443, 0.6418, 0.5567], ["O", 0.3512, 0.6957, 0.888], ["O", 0.721, 0.5178, 0.9509], ["O", 0.976, 0.9886, 0.4823], ["Ga", 0.8129, 0.2588, 0.5771], ["Ga", 0.9463, 0.7321, 0.9016], ["Al", 0.8491, 0.5501, 0.7559], ["O", 0.5146, 0.1555, 0.8731], ["O", 0.8359, 0.7976, 0.6984], ["Ga", 0.127, 0.6257, 0.4994], ["Al", 0.0903, 0.3497, 0.5914], ["Ga", 0.7645, 0.3662, 0.8161], ["O", 0.8377, 0.7621, 0.47], ["O", 0.1819, 0.7583, 0.4733], ["Al", 0.7798, 0.7886, 0.818], ["O", 0.0319, 0.5108, 0.4768], ["O", 0.8115, 0.0693, 0.7155], ["Al", 0.6388, 0.1297, 0.8344], ["Al", 0.4661, 0.998, 0.8656], ["O", 0.0997, 0.7482, 0.8848], ["O", 0.8977, 0.3246, 0.8616], ["O", 0.9613, 0.1581, 0.794], ["O", 0.8847, 0.5766, 0.8807], ["O", 0.7718, 0.9277, 0.7893], ["Ga", 0.5921, 0.14, 0.5151], ["Ga", 0.5859, 0.8811, 0.7758], ["Ga", 0.3614, 0.4213, 0.6803], ["O", 0.5478, 0.0023, 0.8162], ["O", 0.769, 0.5455, 0.7053], ["O", 0.875, 0.3732, 0.987], ["O", 0.6402, 0.6985, 0.6381], ["Ga", 0.8902, 0.0273, 0.765], ["O", 0.7676, 0.8247, 0.5545], ["O", 0.0208, 0.9257, 0.5799], ["O", 0.462, 0.2926, 0.9541], ["Ga", 0.0307, 0.2974, 0.7613], ["O", 0.3595, 0.5882, 0.6263], ["Al", 0.9416, 0.7626, 0.7391], ["Ga", 0.1862, 0.6, 0.6384], ["Ga", 0.7952, 0.6633, 0.6625], ["O", 0.226, 0.7838, 0.8056], ["Ga", 0.7295, 0.9423, 0.9007], ["Ga", 0.6413, 0.5062, 0.5349], ["Ga", 0.3022, 0.1823, 0.7522], ["Al", 0.062, 0.2026, 0.6794], ["O", 0.2304, 0.05, 0.7892], ["O", 0.4072, 0.5658, 0.8029], ["O", 0.1976, 0.0253, 0.9571], ["O", 0.395, 0.313, 0.7243], ["O", 0.0122, 0.6862, 0.5427], ["O", 0.2894, 0.7664, 0.5706], ["Al", 0.725, 0.5373, 0.8973], ["O", 0.5365, 0.9062, 0.5864], ["Ga", 0.9232, 0.1586, 0.8537]]}, "structure_after_r2scan": {"lattice_angstrom": [[10.88, 0.0, 0.0], [0.0, 10.88, 0.0], [0.0, 0.0, 31.429]], "sites_fractional": [["Si", 0.0274, 0.0299, 0.4355], ["Si", 0.237, 0.2343, 0.4313], ["Si", 0.9751, 0.4659, 0.4312], ["Si", 0.267, 0.7818, 0.4319], ["Si", 0.4829, 0.977, 0.4352], ["Si", 0.7602, 0.2686, 0.4359], ["Si", 0.5444, 0.522, 0.4389], ["Si", 0.7511, 0.7279, 0.4296], ["Si", 0.125, 0.3708, 0.3884], ["Si", 0.3798, 0.1223, 0.3907], ["Si", 0.1254, 0.8843, 0.3891], ["Si", 0.3783, 0.6213, 0.3967], ["Si", 0.6262, 0.3763, 0.3903], ["Si", 0.873, 0.1252, 0.3932], ["Si", 0.6315, 0.8752, 0.3921], ["Si", 0.8818, 0.6162, 0.3866], ["Si", 0.9967, 0.247, 0.3466], ["Si", 0.2525, 0.0035, 0.3457], ["Si", 0.0032, 0.7521, 0.3466], ["Si", 0.2531, 0.5023, 0.3485], ["Si", 0.5003, 0.2509, 0.3473], ["Si", 0.7513, 0.0012, 0.3477], ["Si", 0.5008, 0.748, 0.3492], ["Si", 0.7496, 0.4977, 0.3452], ["Si", 0.125, 0.125, 0.3029], ["Si", 0.375, 0.375, 0.3029], ["Si", 0.125, 0.625, 0.3029], ["Si", 0.375, 0.875, 0.3029], ["Si", 0.625, 0.125, 0.3029], ["Si", 0.875, 0.375, 0.3029], ["Si", 0.625, 0.625, 0.3029], ["Si", 0.875, 0.875, 0.3029], ["Si", 0.0, 0.0, 0.2596], ["Si", 0.25, 0.25, 0.2596], ["Si", 0.0, 0.5, 0.2596], ["Si", 0.25, 0.75, 0.2596], ["Si", 0.5, 0.0, 0.2596], ["Si", 0.75, 0.25, 0.2596], ["Si", 0.5, 0.5, 0.2596], ["Si", 0.75, 0.75, 0.2596], ["Si", 0.125, 0.375, 0.2164], ["Si", 0.375, 0.125, 0.2164], ["Si", 0.125, 0.875, 0.2164], ["Si", 0.375, 0.625, 0.2164], ["Si", 0.625, 0.375, 0.2164], ["Si", 0.875, 0.125, 0.2164], ["Si", 0.625, 0.875, 0.2164], ["Si", 0.875, 0.625, 0.2164], ["Si", 0.0, 0.25, 0.1731], ["Si", 0.25, 0.0, 0.1731], ["Si", 0.0, 0.75, 0.1731], ["Si", 0.25, 0.5, 0.1731], ["Si", 0.5, 0.25, 0.1731], ["Si", 0.75, 0.0, 0.1731], ["Si", 0.5, 0.75, 0.1731], ["Si", 0.75, 0.5, 0.1731], ["Si", 0.125, 0.125, 0.1298], ["Si", 0.375, 0.375, 0.1298], ["Si", 0.125, 0.625, 0.1298], ["Si", 0.375, 0.875, 0.1298], ["Si", 0.625, 0.125, 0.1298], ["Si", 0.875, 0.375, 0.1298], ["Si", 0.625, 0.625, 0.1298], ["Si", 0.875, 0.875, 0.1298], ["Si", 0.9978, 0.0012, 0.0853], ["Si", 0.2499, 0.2509, 0.0849], ["Si", 0.0003, 0.4987, 0.0863], ["Si", 0.2464, 0.7506, 0.0872], ["Si", 0.4983, 0.0024, 0.0866], ["Si", 0.7506, 0.2495, 0.0858], ["Si", 0.4993, 0.4997, 0.0851], ["Si", 0.748, 0.7505, 0.0857], ["Si", 0.1269, 0.3776, 0.0407], ["Si", 0.3719, 0.123, 0.0412], ["Si", 0.1185, 0.8708, 0.0427], ["Si", 0.3689, 0.6256, 0.0433], ["Si", 0.6233, 0.3716, 0.0415], ["Si", 0.8753, 0.1259, 0.0401], ["Si", 0.623, 0.8784, 0.0428], ["Si", 0.8679, 0.618, 0.0433], ["Si", 0.984, 0.2722, 0.9979], ["Si", 0.2633, 0.9739, 0.0007], ["Si", 0.0076, 0.7249, 0.0016], ["Si", 0.2243, 0.5296, 0.9974], ["Si", 0.5179, 0.2282, 0.9986], ["Si", 0.7244, 0.0228, 0.9987], ["Si", 0.4725, 0.7738, 0.0036], ["Si", 0.77, 0.4712, 0.9984], ["O", 0.9467, 0.2744, 0.7064], ["O", 0.5969, 0.8928, 0.7173], ["O", 0.0422, 0.2301, 0.9524], ["O", 0.8966, 0.6174, 0.6219], ["O", 0.2467, 0.9111, 0.711], ["O", 0.2024, 0.4768, 0.6828], ["O", 0.4296, 0.819, 0.7603], ["O", 0.6765, 0.4904, 0.7768], ["O", 0.6089, 0.6335, 0.8817], ["O", 0.1307, 0.1366, 0.4469], ["Ga", 0.186, 0.8994, 0.7664], ["Ga", 0.0065, 0.4561, 0.869], ["O", 0.1707, 0.4854, 0.8624], ["O", 0.6319, 0.732, 0.8076], ["Ga", 0.625, 0.4525, 0.7215], ["Ga", 0.2414, 0.805, 0.8658], ["O", 0.2058, 0.283, 0.5564], ["O", 0.0382, 0.0357, 0.6617], ["Ga", 0.4832, 0.661, 0.6598], ["Al", 0.8502, 0.7203, 0.5223], ["Al", 0.5106, 0.733, 0.9085], ["O", 0.2681, 0.1984, 0.8955], ["O", 0.137, 0.7609, 0.6389], ["O", 0.0153, 0.8907, 0.7558], ["O", 0.9473, 0.1335, 0.5655], ["O", 0.1139, 0.6274, 0.9858], ["O", 0.6499, 0.2927, 0.7036], ["O", 0.1078, 0.5107, 0.5963], ["Ga", 0.7947, 0.2164, 0.6886], ["O", 0.1515, 0.1995, 0.7281], ["O", 0.2635, 0.5469, 0.5218], ["Ga", 0.7334, 0.9341, 0.687], ["Ga", 0.3017, 0.3795, 0.5198], ["O", 0.4462, 0.3028, 0.6436], ["Ga", 0.9253, 0.0315, 0.6142], ["Al", 0.1435, 0.1363, 0.926], ["O", 0.3697, 0.8742, 0.986], ["O", 0.2743, 0.4929, 0.9504], ["O", 0.3097, 0.3007, 0.4703], ["Ga", 0.5049, 0.1941, 0.6894], ["O", 0.8254, 0.8132, 0.8723], ["O", 0.2092, 0.0284, 0.5315], ["O", 0.5442, 0.4641, 0.4872], ["O", 0.2521, 0.6521, 0.7364], ["O", 0.5295, 0.0231, 0.4813], ["O", 0.2821, 0.0054, 0.6187], ["Al", 0.9358, 0.5399, 0.5765], ["Ga", 0.2897, 0.4178, 0.8184], ["O", 0.9055, 0.4091, 0.78], ["O", 0.6829, 0.4407, 0.8553], ["Ga", 0.1156, 0.7829, 0.5789], ["O", 0.3042, 0.2493, 0.8096], ["O", 0.0748, 0.0918, 0.8743], ["Ga", 0.1706, 0.928, 0.6591], ["O", 0.9368, 0.3752, 0.5742], ["Ga", 0.2324, 0.1133, 0.8436], ["O", 0.454, 0.1712, 0.5579], ["O", 0.7016, 0.2215, 0.7986], ["O", 0.9986, 0.6029, 0.7271], ["O", 0.8027, 0.5676, 0.5382], ["Ga", 0.377, 0.5982, 0.5642], ["Al", 0.2978, 0.5332, 0.8986], ["O", 0.8676, 0.6816, 0.7841], ["O", 0.4189, 0.4258, 0.5601], ["O", 0.3938, 0.4206, 0.8728], ["Ga", 0.4209, 0.2722, 0.9012], ["O", 0.5645, 0.8876, 0.8953], ["O", 0.8324, 0.1892, 0.6326], ["O", 0.934, 0.7684, 0.9591], ["O", 0.4902, 0.5296, 0.6972], ["O", 0.7753, 0.0746, 0.8661], ["O", 0.6945, 0.1215, 0.5614], ["O", 0.779, 0.9698, 0.9541], ["O", 0.6648, 0.3635, 0.5719], ["Ga", 0.0433, 0.0299, 0.5315], ["O", 0.7803, 0.9432, 0.6299], ["Ga", 0.6432, 0.0265, 0.6059], ["Al", 0.148, 0.5368, 0.7329], ["Al", 0.4218, 0.9093, 0.7111], ["O", 0.8668, 0.3711, 0.4468], ["O", 0.6411, 0.6356, 0.4458], ["Al", 0.3435, 0.6918, 0.7778], ["O", 0.3781, 0.874, 0.4457], ["O", 0.3163, 0.9601, 0.8673], ["O", 0.6197, 0.1238, 0.9844], ["Ga", 0.5799, 0.566, 0.8242], ["Ga", 0.6399, 0.7587, 0.5813], ["O", 0.1289, 0.2612, 0.6356], ["Ga", 0.3804, 0.8739, 0.6047], ["O", 0.5287, 0.7113, 0.9613], ["Ga", 0.5068, 0.3103, 0.5887], ["O", 0.5954, 0.081, 0.6578], ["O", 0.4203, 0.0739, 0.7221], ["O", 0.1542, 0.4229, 0.7735], ["O", 0.6984, 0.2304, 0.4813], ["Ga", 0.2847, 0.1281, 0.5673], ["O", 0.4173, 0.8176, 0.6615], ["O", 0.5456, 0.635, 0.5568], ["O", 0.3577, 0.6902, 0.8891], ["O", 0.7171, 0.5141, 0.9527], ["O", 0.9768, 0.9847, 0.4814], ["Ga", 0.8142, 0.2519, 0.5763], ["Ga", 0.9514, 0.7317, 0.9044], ["Al", 0.8518, 0.5408, 0.7535], ["O", 0.5191, 0.1491, 0.8736], ["O", 0.8367, 0.7899, 0.6983], ["Ga", 0.129, 0.6227, 0.4986], ["Al", 0.0925, 0.3441, 0.5916], ["Ga", 0.7727, 0.3615, 0.8145], ["O", 0.8378, 0.7585, 0.4699], ["O", 0.1863, 0.757, 0.4745], ["Al", 0.7848, 0.779, 0.8184], ["O", 0.0338, 0.5087, 0.4762], ["O", 0.8118, 0.0618, 0.7155], ["Al", 0.643, 0.1251, 0.8352], ["Al", 0.4723, 0.9916, 0.8663], ["O", 0.0999, 0.7461, 0.8832], ["O", 0.9119, 0.3199, 0.8591], ["O", 0.9638, 0.1484, 0.7935], ["O", 0.8926, 0.5698, 0.8877], ["O", 0.7771, 0.9162, 0.7885], ["Ga", 0.5943, 0.138, 0.514], ["Ga", 0.5905, 0.8744, 0.7764], ["Ga", 0.3627, 0.4129, 0.6805], ["O", 0.5536, 0.9965, 0.8166], ["O", 0.7673, 0.5373, 0.7043], ["O", 0.8787, 0.3733, 0.9853], ["O", 0.6394, 0.6927, 0.6382], ["Ga", 0.8931, 0.0188, 0.7645], ["O", 0.7694, 0.8162, 0.5548], ["O", 0.0218, 0.9187, 0.579], ["O", 0.4667, 0.2902, 0.9553], ["Ga", 0.0287, 0.2916, 0.7608], ["O", 0.3599, 0.5824, 0.6265], ["Al", 0.943, 0.7543, 0.7391], ["Ga", 0.1872, 0.5935, 0.6395], ["Ga", 0.7942, 0.6562, 0.6624], ["O", 0.2322, 0.7798, 0.8071], ["Ga", 0.7357, 0.9365, 0.9014], ["Ga", 0.6423, 0.5004, 0.5337], ["Ga", 0.3054, 0.1759, 0.7531], ["Al", 0.0697, 0.1939, 0.6793], ["O", 0.2323, 0.0441, 0.7896], ["O", 0.41, 0.5595, 0.8038], ["O", 0.1994, 0.0214, 0.9574], ["O", 0.3984, 0.3053, 0.7245], ["O", 0.0137, 0.6796, 0.5428], ["O", 0.2913, 0.7609, 0.5712], ["Al", 0.7276, 0.5325, 0.8994], ["O", 0.5386, 0.8997, 0.5865], ["Ga", 0.9291, 0.1505, 0.8531]]}, "definitions": "The barrier for holes is the channel's valence edge less the insulator's, and that for electrons is the insulator's conduction edge less the channel's. By our own rule, the glass's valence edge passes over one filled level for every 20 anions, which in oxides usually puts it 0.2 to 0.7 eV under the highest, and with nitrogen can put it further. Its conduction edge passes over up to as many empty levels that are spread over fewer than ten atoms.", "notes_on_the_results": {"why_null": "Most of this design's stacks have no gap, so charge can cross their interfaces and pin the line-up. The mean barriers are left null, as are those of each stack with no gap."}, "run_times": ["r²SCAN and HSE06 on the channel's crystal in our DFT code (8 atoms): 26 s on 16 vCPUs (Intel Xeon).", "melt, quench and vibrations of the glass with PET-MAD, 6 runs (125 atoms): 1,262 to 3,240 s each on 4 vCPUs (AMD EPYC, Intel Xeon).", "r²SCAN relaxation of the glass in our DFT code, 6 runs (125 atoms): 113 to 561 s each on 16 vCPUs (AMD EPYC, Intel Xeon).", "levels of the glass in our DFT code, once with HSE06 and twice with dielectric-dependent PBE0, 6 runs (125 atoms): 274 to 1,217 s each on 16 vCPUs (AMD EPYC, Intel Xeon).", "melt and quench of the insulator on the channel with PET-MAD, 10 runs (239 atoms): 563 to 1,585 s each on 16 vCPUs (AMD EPYC, Intel Xeon).", "r²SCAN relaxation of the stack in our DFT code, 10 runs (239 atoms): 117 to 269 s each on 16 vCPUs (AMD EPYC, Intel Xeon)."]}